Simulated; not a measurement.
{"formula": "Ca3AuAl3Ge2", "space_group": "P-62m", "property": "relaxed structure and formation energy", "method": {"name": "r²SCAN", "program": "our DFT code", "known_error": "On alloys and other crystals with few anions or none in our tests, it missed measured formation enthalpies by 0.05 eV per atom and volumes by 1.5% on average. Its competing phases and elements may have used any of our builds. Put on one zero, their energies agreed within 0.13 meV per atom in nine of ten, but about one magnetic run in fifty ended in another state."}, "notes": ["A learned potential took the relaxation's first steps, and DFT finished it. No distortion of lower symmetry was looked for, except any that an order of spins or orbitals brings, so the crystal may be unstable against one.", "The values with spin–orbit coupling rest on a further run, with no atom moved. All the others leave it out. In our tests on six compounds, our DFT code and VASP differed by 0.01 eV per atom on average in the coupling's effect on the formation energy.", "The hull is built from a list of measured and predicted phases of these elements, in the same method. Most of those were relaxed by a learned potential and then loosely by DFT, which in a few left the potential's cell as it was.", "In our tests the cohesive energies of 22 transition metals missed by 0.4 eV per atom on average, and a compound carries its elements' errors in proportion.", "The states at the Fermi level are averaged over about 0.1 eV.", "The formation energy is relative to fcc Ca, fcc Au, fcc Al and diamond Ge.", "Our list of phases has no other structure of this formula, so none was compared."], "structure": {"cell": {"a": 6.997, "c": 4.383}, "sites": [["Ca", "3f", 0.4269, 0, 0], ["Au", "1a", 0, 0, 0], ["Al", "3g", 0.763, 0, 0.5], ["Ge", "2d", "1/3", "2/3", 0.5]], "relaxed_in": "r²SCAN", "before_relaxation": {"source": "a calculated one from the Open Quantum Materials Database", "space_group": "P-62m", "cell": {"a": 7.036, "c": 4.409}, "sites": [["Ca", "3f", 0.4272, 0, 0], ["Au", "1a", 0, 0, 0], ["Al", "3g", 0.7619, 0, 0.5], ["Ge", "2d", "1/3", "2/3", 0.5]]}}, "values": {"formation_energy_eV_per_atom": -0.685, "energy_above_hull_meV_per_atom": 0, "cohesive_energy_eV_per_atom": 3.82, "band_gap_eV": 0.0, "states_at_fermi_level_per_eV_per_atom": 0.13, "unenhanced_sommerfeld_coefficient_mJ_per_K2_per_mol_of_atoms": 0.3, "density_g_per_cm3": 4.86, "volume_Å3_per_atom": 20.65, "magnetic_order": "none", "formation_energy_with_spin_orbit_eV_per_atom": -0.696, "band_gap_with_spin_orbit_eV": 0.0, "states_at_fermi_level_with_spin_orbit_per_eV_per_atom": 0.13, "dimensions_of_bonding": 3, "is_polar": false, "nearest_neighbours_Å": {"Al–Ge": 2.73, "Au–Al": 2.75, "Ca–Au": 2.99}, "neighbours": {"Ca": "1 Au at 2.99 Å, 4 Ge at 3.02 Å, 6 Al (2 at 3.21 and 4 at 3.39 Å) and 4 Ca at 3.61 Å", "Au": "6 Al at 2.75 Å and 3 Ca at 2.99 Å", "Al": "2 Ge at 2.73 Å, 2 Au at 2.75 Å, 2 Al at 2.87 Å and 6 Ca (2 at 3.21 and 4 at 3.39 Å)", "Ge": "3 Al at 2.73 Å and 6 Ca at 3.02 Å"}, "lowest_mixture_of_other_formulas": [{"formula": "Ca3Al2Ge3", "space_group": "Pnma", "share_of_atoms": 0.593, "formation_energy_eV_per_atom": -0.628, "structure_is_from": "the Materials Project"}, {"formula": "CaAuAl2", "space_group": "Cmcm", "share_of_atoms": 0.296, "formation_energy_eV_per_atom": -0.62, "structure_is_by_analogy": true}, {"formula": "CaAuAl", "space_group": "Pnma", "share_of_atoms": 0.111, "formation_energy_eV_per_atom": -0.752, "structure_is_from": "the Materials Project"}], "energy_above_that_mixture_meV_per_atom": -46}, "notes_on_the_results": {"notes": ["The relaxed crystal is itself among the listed phases, one from OQMD.", "No moments survive from a start with parallel spins.", "It has no gap, as the valence and conduction bands overlap, by at least 0.51 eV.", "With spin–orbit coupling it has no gap, as the valence and conduction bands overlap by at least 0.61 eV. Without it there is none, as they overlap by at least 0.51 eV. The two overlaps come from different k-points, so a change in them needn't all be the coupling's."]}, "run_times": {"relaxation_and_ground_state": ["The learned potential PET-MAD, first guess at the structure, which DFT may not use (9 atoms): 9 s on 4 vCPUs (Intel Xeon).", "Our DFT code, r²SCAN single point, 4 runs (9 atoms): from 11 s (200 k-points, light settings) to 24 s (96 k-points, spin-polarised) on 4 vCPUs (Intel Xeon), summing to 76 s.", "Our DFT code, r²SCAN relaxation (9 atoms, 243 k-points, 5 steps): 23 s on 4 vCPUs (Intel Xeon).", "Our DFT code, r²SCAN single point with band energies, 2 runs (9 atoms, 324 k-points): 5 s (bands at 130 k-points) and 15 s (bands at 345 k-points) on 16 vCPUs.", "Our DFT code, r²SCAN single point with band energies, 2 runs (9 atoms, 324 k-points): 18 s (bands at 12 k-points) and 19 s (bands at 30 k-points) on 4 vCPUs (Intel Xeon).", "Our DFT code, r²SCAN single point with density of states (9 atoms, 175 k-points, 1,400-point k-mesh for the density of states): 19 s on 4 vCPUs (Intel Xeon).", "Our DFT code, r²SCAN+SOC single point with density of states (9 atoms, 175 k-points, 1,400-point k-mesh for the density of states): 14 s on 16 vCPUs (AMD EPYC).", "Our DFT code, r²SCAN+SOC single point with band energies (9 atoms, 175 k-points, bands at 10 k-points): 11 s on 16 vCPUs (Intel Xeon).", "Together these used 23 vCPU-minutes."]}}